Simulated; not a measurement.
{"formula": "BaNd2O4", "space_group": "Pnma", "property": "vacancy", "of": {"defect": "Nd vacancy", "site": ["Nd", "4c", 0.0811, 0.25, 0.389], "charge": 0}, "method": {"name": "r²SCAN supercell, relaxed in a fixed cell", "program": "our DFT code", "known_error": "In 25 pure metals the vacancy's energy was 0.3 eV from the measured one on average and up to 1.1 eV off, and five vacancies other than O's in compounds with a gap were 0.2 to 1.1 eV too low; no alloy or metallic compound was checked, and of magnetic compounds only two oxides, whose O vacancies were 0.3 and 0.9 eV too high."}, "notes": ["It is in a supercell of 84 atoms that repeats every 10.6 Å.", "The 4f electrons of Nd are held in the core, so a vacancy's electrons or holes can't change their number here. If they do in the real crystal, the vacancy takes less energy.", "In the compound the chemical potential of Nd is at most its element's, and wherever it is lower, the vacancy costs less by as much.", "Only the neutral defect was calculated, though in a crystal with a gap a charged one may cost less.", "An element's sites are numbered in the order in which the structure lists them.", "The remaining notes are on the crystal's structure and ground state.", "Nd is calculated as trivalent, with its 4f electrons held in the core, so their moment and levels are left out. Its PAW file is pslibrary's, regenerated with an added f projector that was set by agreement with VASP.", "The gap in r²SCAN is usually too narrow, but the 4f levels that are left out, above all Pr's and Tb's, can really lie inside a wide gap, and make the real one narrower still."], "caution": "Some of these results are doubtful; see the notes after them.", "values": {"formation_energy_with_its_atom_put_in_its_element_eV": 11.84, "the_same_with_no_atom_moved_eV": 14.15, "element_as": "double hcp Nd (space group P6_3/mmc)", "change_of_net_moment_without_4f_moments_muB": 1.0}, "structure": {"cell": {"a": 10.631, "b": 3.617, "c": 12.523}, "sites": [["Ba", "4c", 0.2495, 0.25, 0.1473], ["Nd", "4c", 0.075, 0.25, 0.8874], ["Nd", "4c", 0.0811, 0.25, 0.389], ["O", "4c", 0.0705, 0.25, 0.5771], ["O", "4c", 0.2873, 0.25, 0.8284], ["O", "4c", 0.376, 0.25, 0.5179], ["O", "4c", 0.4869, 0.25, 0.2828]], "relaxed_in": "r²SCAN", "starting_structure": "a calculated one from the Materials Project"}, "ground_state": {"method": "r²SCAN", "program": "our DFT code", "energy_above_hull_meV_per_atom": 0, "magnetic_order_without_4f_moments": "none"}, "notes_on_the_results": {"notes": ["Of the sites that DFT relaxed, the cheapest is Nd2.", "Relaxing moves the nearest atoms: 6 O by between 1.03 Å inwards and 0.46 Å outwards. That counts only the distance from the site, and the whole move is up to 1.67 Å. The distances that shorten by 0.4 Å or more, to under 3.6 Å, are 1 O–O from 3.04 to 1.35 Å, 1 Nd–O from 4.32 to 3.17 Å, 1 O–O from 3.62 to 2.85 Å and 1 O–O from 3.91 to 3.48 Å. One further Ba atom moves by 0.7 Å.", "The crystal's gap in r²SCAN is 3.59 eV, and the vacancy leaves 1.0 empty states in it, about 0.6 eV above the valence band.", "Many real oxides, nitrides and halides trap a hole on one or two anions beside a cation's vacancy, and a functional without exact exchange tends to spread it. So such a vacancy's empty levels may lie much deeper in the gap, and nothing here shows that it is a shallow acceptor.", "A learned potential (PET-OMat) gave DFT its first guesses. It also pushed the atoms around this vacancy to look for other minima, and the lowest that it reached in that way led DFT to the form that counts. Such a search can miss a still lower one. 16 further starting structures for DFT had a new bond between two of the vacancy's anions, or one anion moved into the empty site. Those gave no clearly lower form. Also relaxed: Nd2 from a starting structure with bonded anions, 0.43 eV higher (its largest move is O's 0.96 Å and its shortest new contact is O–O at 1.34 Å); Nd1 from a starting structure with an anion in the empty site, 0.45 eV higher (its largest move is O's 3.39 Å and its shortest new contact is O–O at 1.35 Å); Nd2 from a starting structure with bonded anions, 0.53 eV higher (its largest move is O's 2.93 Å and its shortest new contact is O–O at 1.47 Å); Nd1 from a pushed guess, 0.53 eV higher; Nd2 from its first guess, 0.59 eV higher; Nd1 from a starting structure with bonded anions, 0.75 eV higher; Nd2 from a starting structure with bonded anions, 0.76 eV higher; Nd1 from a starting structure with an anion in the empty site, 0.91 eV higher; Nd1 from its first guess, 0.92 eV higher; Nd1 from a starting structure with bonded anions, 0.95 eV higher; Nd1 from a starting structure with bonded anions, 1.07 eV higher.", "The remaining notes are on the crystal's structure and ground state.", "Learned potentials relaxed some other structures of this formula and put them higher, and DFT didn't calculate them, so one may still be lower."]}, "run_times": {"this_property": ["The learned potential PET-OMat, relaxations of a supercell with a vacancy (83 atoms, 2 defect positions): 69 s on 16 vCPUs (Intel Xeon).", "Our DFT code, r²SCAN relaxation in a fixed cell, 45 runs (4 k-points): from 40 s (83 atoms, 6 steps) to 6.6 min (83 atoms, spin-polarised, 24 steps) on 16 vCPUs (Intel Xeon), summing to 99 min.", "Our DFT code, r²SCAN single point, 51 runs: from 12 s (28 atoms, 81 k-points) to 5.2 min (83 atoms, 3×3×3 k-mesh, spin-polarised) on 16 vCPUs, summing to 56 min.", "Our DFT code, r²SCAN single point (28 atoms, 12 k-points): 27 s on 4 vCPUs (Intel Xeon).", "Together these used 42 vCPU-hours.", "Its runs, timed or not, include those on the perfect crystal, but not any shared ones behind its element's energy."]}}